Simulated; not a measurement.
{"formula": "Gd4GeO8", "space_group": "Pnma", "property": "relaxed structure and formation energy", "method": {"name": "r²SCAN", "program": "dft", "known_error": "On oxides and halides in our tests, it missed measured formation enthalpies by 0.07 eV per atom and volumes by 1% on average. Its competing phases and elements may have used any of our builds. Put on one zero, their energies agreed within 0.13 meV per atom in nine of ten, but about one magnetic run in fifty ended in another state."}, "notes": ["The hull is built from a list of measured and predicted phases of these elements, in the same method. Most of those were relaxed by a learned potential and then loosely by DFT, which in a few left the potential's cell as it was.", "A label such as Gd1 counts that element's sites, in the structure's order.", "The formation energy is relative to ferromagnetic hcp Gd, diamond Ge and O₂ molecules.", "Our list of phases has no other structure of this formula, so none was compared.", "The gap in r²SCAN is typically 20 to 30% too narrow, by our tests.", "r²SCAN can choose the wrong magnetic order, or give one to a crystal that really has none."], "caution": "Some of these results are doubtful; see the notes after them.", "values": {"formation_energy_eV_per_atom": -3.35, "energy_above_hull_meV_per_atom": 0, "cohesive_energy_eV_per_atom": 6.63, "band_gap_eV": 3.84, "gap_is_direct": false, "least_direct_gap_eV": 3.85, "density_g_per_cm3": 7.51, "volume_Å3_per_atom": 14.11, "magnetic_order": "antiferromagnetic", "kind_of_order_is_decided_in_this_method": false, "net_moment_μB_per_formula_unit": 0.0, "dimensions_of_bonding": 3, "is_polar": false, "nearest_neighbours_Å": {"Ge–O": 1.76, "Gd–O": 2.22}, "neighbours": {"Gd1": "7 O (3 at 2.32, 1 at 2.34 and 3 at 2.38 Å)", "Gd2": "7 O at 2.22 to 2.57 Å", "Gd3": "7 O (6 at 2.24 to 2.52 and 1 at 3.07 Å) [1 more O at 3.33 Å]", "Ge": "4 O (2 at 1.76 and 2 at 1.77 Å) [GeO₄ tetrahedron, angles 101 to 117°]", "O1 and O2": "4 Gd at 2.22 to 2.34 Å", "O3 and O4": "1 Ge at 1.77 Å and 3 Gd at 2.38 to 2.52 Å", "O5": "4 Gd at 2.24 to 2.38 Å", "O6": "1 Ge at 1.76 Å and 3 Gd (1 at 2.40, 1 at 2.57 and 1 at 3.07 Å)"}, "shortest_distances_of_other_pairs_Å": {"Gd–Ge": 3.18, "Gd–Gd": 3.53}, "lowest_mixture_of_other_formulas": [{"formula": "Gd2GeO5", "space_group": "P2_1/c", "share_of_atoms": 0.615, "formation_energy_eV_per_atom": -3.094, "structure_is_from": "the Materials Project"}, {"formula": "Gd2O3", "space_group": "Ia-3", "share_of_atoms": 0.385, "formation_energy_eV_per_atom": -3.722, "structure_is_from": "the Materials Project"}], "energy_above_that_mixture_meV_per_atom": -14}, "measured": ["Measured on Gd4GeO8 (phase not stated): density 7.77 g/cm³."], "structure": {"cell": {"a": 18.364, "b": 7.23, "c": 5.525}, "sites": [["Gd", "4c", 0.0191, 0.25, 0.0235], ["Gd", "4c", 0.216, 0.25, 0.0287], ["Gd", "8d", 0.0986, 0.0059, 0.5285], ["Ge", "4c", 0.3191, 0.25, 0.4909], ["O", "4c", 0.1206, 0.25, 0.274], ["O", "4c", 0.122, 0.25, 0.774], ["O", "4c", 0.3358, 0.25, 0.807], ["O", "4c", 0.3993, 0.25, 0.3126], ["O", "8d", 0.0086, 0.5241, 0.259], ["O", "8d", 0.2277, 0.5578, 0.8722]], "relaxed_in": "r²SCAN", "before_relaxation": {"source": "a guess, made by putting other elements into another crystal's structure, and relaxing or resizing it with learned potentials", "space_group": "Pnma", "cell": {"a": 17.791, "b": 7.262, "c": 5.605}, "sites": [["Gd", "4c", 0.0157, 0.25, 0.0208], ["Gd", "4c", 0.2165, 0.25, 0.0441], ["Gd", "8d", 0.1013, 0.0086, 0.5264], ["Ge", "4c", 0.3117, 0.25, 0.5125], ["O", "4c", 0.117, 0.25, 0.2757], ["O", "4c", 0.1254, 0.25, 0.7795], ["O", "4c", 0.3382, 0.25, 0.818], ["O", "4c", 0.3896, 0.25, 0.3137], ["O", "8d", 0.0068, 0.5214, 0.2584], ["O", "8d", 0.2405, 0.5573, 0.919]]}}, "notes_on_the_results": {"notes": ["DFT reaches this structure both by itself and after a learned potential has taken the relaxation's first steps. No distortion of lower symmetry was looked for, except any that an order of spins or orbitals brings, so the crystal may be unstable against one.", "Through its 7 O, Gd1 shares edges with 9 Gd, and corners with 2 Gd and 1 Ge. Through its 7 O, Gd2 shares edges with 5 Gd and 1 Ge, and corners with 6 Gd and 3 Ge. Through its 7 O, Gd3 shares edges with 8 Gd and 1 Ge, and corners with 2 Gd and 1 Ge. Through its 4 O, Ge shares edges with 3 Gd, and corners with 6 Gd.", "The relaxed crystal is itself among the listed phases, one built by analogy with a form of La₄GeO₈.", "The magnetic order is undecided, since the lowest states are too close to rank with confidence.", "The band gap is indirect, from the zone-boundary point k = (0, 0.5, 0) to Γ. The least direct gap lies at Γ. Here k is in the reciprocal axes of the conventional cell."]}, "run_times": {"relaxation_and_ground_state": ["The learned potential PET-OMat, first guess at the structure, which DFT may not use (52 atoms): 14 s on 4 vCPUs (AMD EPYC).", "r²SCAN single point, 94 runs (spin-polarised): from 21 s (52 atoms, 16 k-points, light settings) to 2.4 min (52 atoms, 48 k-points) on 16 vCPUs (AMD EPYC), summing to 64 min.", "r²SCAN relaxation, 2 runs (52 atoms, spin-polarised): 88 s (16 k-points, 6 steps) and 92 s (12 k-points, 8 steps) on 16 vCPUs (AMD EPYC).", "r²SCAN single point with band energies, 2 runs (52 atoms, 48 k-points, spin-polarised): 3.0 min (bands at 21 k-points) and 5.1 min (bands at 44 k-points) on 16 vCPUs (AMD EPYC).", "Together these used 20 vCPU-hours."]}}